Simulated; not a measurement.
{"formula": "La4YSc", "space_group": "Cmmm", "property": "orbital make-up of the electronic states", "method": {"name": "r²SCAN, with Löwdin's projections of the states", "program": "our DFT code", "known_error": "In our tests on 61 crystals, our DFT code and VASP agreed within 0.05 eV on a centre and 1 point on a share nine times in ten, but another choice of orbitals often changes a share by 10 to 60% of itself, and typically moves a centre by 0.1 eV, or by 0.3 for an early metal's d and 0.7 for a metal's p."}, "notes": ["Our DFT code projects the states on free atoms' orbitals, made orthogonal by Löwdin's method, and our own script averages over energy, so counts and shares are approximate.", "A shell's centre is the mean energy of the middle 80% of its filled states, over all its element's atoms, and its marks are the means around their 10% and 90% points. Its count includes its share of the bonds, so a formally empty shell has one too.", "Energies are from the Fermi level, and states are counted down to −12 eV, or −17 for La 5d, Y 4d and Sc 3d. A shell may have gaps between its marks, so its centre is a mean and needn't be a level. Weight in a distant band can pull a mark far out, and the centre too.", "Densities of states are of both spins, and are converged to about 5%, except beside narrow peaks and in dips. Those at the Fermi level are averaged over about 0.1 eV, so beside a steep edge they take in its tail.", "The rest of the states lies in shells that aren't named, such as most elements' outer s, or in no orbital, as between the atoms. Most metals' empty p shells aren't projected on, so their neighbours' counts and shares take in part of that weight.", "The d shells of La, Y and Sc are wide enough to take in part of the neighbours' states, so their weight in the filled states and at the Fermi level can be too high.", "The f shell of La is empty in the free atom, so its count is mixed in from other states, and its weight in the filled states and at the Fermi level depends much on the projection.", "The remaining notes are on the crystal's structure and ground state.", "r²SCAN can give a metal moments that are too large, or that the real one lacks, and can choose the wrong order."], "values": {"filled_shells": {"La 5d": {"electrons_per_atom": 2.4, "centre_eV": -0.95, "lower_mark_eV": -1.9, "upper_mark_eV": -0.2}, "La 4f": {"electrons_per_atom": 0.1, "centre_eV": -0.61, "lower_mark_eV": -1.3, "upper_mark_eV": -0.1}, "Y 4d": {"electrons_per_atom": 1.9, "centre_eV": -0.88, "lower_mark_eV": -1.9, "upper_mark_eV": -0.2}, "Sc 3d": {"electrons_per_atom": 1.6, "centre_eV": -0.71, "lower_mark_eV": -1.5, "upper_mark_eV": -0.2}}, "states_at_the_fermi_level_per_eV_per_atom": 1.14, "mean_states_per_eV_per_atom_in_ranges_from_the_fermi_level": {"−1.5 to 0 eV": 1.49, "−0.3 to 0 eV": 1.12, "0 to 0.3 eV": 1.16, "0 to 1.5 eV": 1.66}, "shares_at_the_fermi_level_percent": {"La 5d": 57, "Sc 3d": 13, "Y 4d": 12, "La 4f": 6, "the rest": 11}, "states_at_the_fermi_level_per_eV_per_atom_of_its_element": {"La 5d": 0.98, "La 4f": 0.11, "Y 4d": 0.84, "Sc 3d": 0.89}}, "structure": {"cell": {"a": 5.193, "b": 15.619, "c": 5.195}, "sites": [["La", "4i", 0, 0.3349, 0], ["La", "4j", 0, 0.1651, 0.5], ["Y", "2a", 0, 0, 0], ["Sc", "2c", 0.5, 0, 0.5]], "relaxed_in": "r²SCAN", "starting_structure": "a calculated one from the Alexandria database"}, "ground_state": {"method": "r²SCAN", "program": "our DFT code", "energy_above_hull_meV_per_atom": 43, "magnetic_order": "ferromagnetic"}, "notes_on_the_results": {"notes": ["Within 1.5 eV of the Fermi level the density of states, per eV and atom and averaged over about 0.1 eV, is highest (2.50) at +1.45 eV. Within 1.5 eV of the Fermi level it is lowest (1.01) at the lower end of that range."]}, "run_times": {"this_property": ["Our DFT code, r²SCAN single point with density of states, 2 runs (6 atoms, 7×7×7 k-mesh, 13×13×13 k-mesh for the density of states, spin-polarised): 68 to 74 s each on 16 vCPUs (AMD EPYC)."]}}